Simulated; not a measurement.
{"formula": "Zn2OS", "space_group": "I-42d", "property": "self-trapping of a carrier as a small polaron", "of": {"carrier": "hole"}, "method": {"name": "r²SCAN supercell at one k-point, searched from several distortions in PBEsol, with the carrier's self-interaction avoided by taking its energy from an orbital of the distorted, neutral cell and its forces from a run with a twentieth of it, and corrected for the cell's size", "program": "VASP 6.6.1, with our DFT code for the permittivities, and pydefect 0.10.1 for the correction", "known_error": "In 34 cases in oxides and halides, of which only three were free holes, it agreed with measurement on whether a carrier traps itself."}, "notes": ["The remaining notes are on the crystal's structure and ground state.", "The gap of an oxide of Zn, Cd, In or tetravalent Sn in r²SCAN is often half the real one."], "caution": "Some of these results are doubtful; see the notes after them.", "structure": {"cell": {"a": 4.958, "c": 9.901}, "sites": [["Zn", "8d", 0.1943, 0.25, 0.125], ["O", "4a", 0, 0, 0], ["S", "4b", 0, 0, 0.5]], "relaxed_in": "r²SCAN", "starting_structure": "a calculated one from the Open Quantum Materials Database"}, "values": {"trapping_energy_eV": 0.0}, "ground_state": {"method": "r²SCAN", "program": "our DFT code", "energy_above_hull_meV_per_atom": 65, "magnetic_order": "none"}, "notes_on_the_results": {"notes": ["The supercell has 64 atoms, and its images lie 9.9 Å apart. In that cell, at one mean-value k-point, away from Γ, VASP relaxed four starting distortions with PBEsol, in which none bound the hole, and then the likeliest of them with r²SCAN. In r²SCAN, at that k-point, the undistorted cell's highest filled orbital is 43% on S, 31% on Zn and 26% on O, counting only what lies within spheres about the atoms.", "No self-trapped hole was found. Held on a pair of S that were 3.51 Å apart, it costs 0.07 eV more than a free hole at the valence-band top, and is on the verge of spreading out. So the trapping energy is given as 0, though that cost is within this method's error. A large polaron, wider than the cell, isn't ruled out.", "A starting distortion around a single atom was calculated for S, Zn and O. The valence-band top is mixed with Zn's 3d levels, which r²SCAN puts too high. That favours a free hole, so a hole that would trap itself may have been missed."]}, "run_times": {"this_property": ["Our DFT code, r²SCAN single point (8 atoms, 75 k-points): 6 s on 4 vCPUs (Intel Xeon).", "Our DFT code, r²SCAN DFPT Γ-point phonons, permittivity and Born charges with their ground state (8 atoms, 128 k-points, 432-point k-mesh for the density and further k-points of its own for the field's response): 28 s on 16 vCPUs (AMD EPYC).", "pydefect, finite-size charge corrections: 4 s on 4 vCPUs (AMD EPYC)."]}}